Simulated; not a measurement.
{"formula": "SrSeO4", "space_group": "I4_1/a", "property": "refractive index and optical absorption", "method": {"name": "r²SCAN by independent particles, moved to HSE06's gap, without excitons, local fields, phonons or spin–orbit coupling", "program": "our DFT code", "known_error": "In our tests on 54 crystals with direct gaps over 1.2 eV, it missed the refractive index measured below the gap by 3% on average, while Abbe numbers were about a quarter too high, and absorption near the edge was often only half the measured."}, "notes": ["The remaining notes are on the crystal's structure and ground state.", "The gap in r²SCAN is typically 20 to 30% too narrow, by our tests."], "values": {"refractive_index_at_long_wavelengths": 1.74, "electronic_permittivity": 3.01, "refractive_index_at_589_nm": 1.75, "refractive_index_at_589_nm_by_polarisation": {"across c": 1.76, "along c": 1.74}, "birefringence_at_long_wavelengths": 0.023, "birefringence_at_589_nm": 0.024, "abbe_number": 58, "onset_of_direct_absorption_at_1_per_μm_eV": 6.05, "onset_above_band_gap_eV": 0.18, "onset_of_direct_absorption_at_10_per_μm_eV": 6.83, "direct_absorption_at_589_nm_per_μm": 0, "efficiency_of_an_ideal_solar_cell_0.5_μm_thick_by_direct_absorption_percent": 0.0}, "structure": {"origin_choice": 2, "cell": {"a": 5.237, "c": 12.178}, "sites": [["Sr", "4a", 0, 0.25, 0.125], ["Se", "4b", 0, 0.25, 0.625], ["O", "16f", 0.1157, 0.0142, 0.6994]], "relaxed_in": "r²SCAN", "starting_structure": "a guess, made by putting other elements into another crystal's structure, and relaxing or resizing it with learned potentials"}, "ground_state": {"method": "r²SCAN", "program": "our DFT code", "energy_above_hull_meV_per_atom": 9, "magnetic_order": "none"}, "repeats": [{"of": "an absorption spectrum", "report": ["Optical spectrum by independent particles, in VASP with r²SCAN, on the structure that r²SCAN relaxed in our DFT code, without excitons, local fields, phonons or spin–orbit coupling. It takes from our DFT code what the highest bands add to ε₁. VASP's own direct gap at our DFT code's k-point is 4.65 eV, against 4.65 in our DFT code. VASP's spectrum is moved to the first run's gaps in HSE06, which weren't repeated here. VASP's usual k-meshes left some of the spectrum's values unsettled, so they are all from a denser run.", "It gives: Kane energy of the transition across the least direct gap, 0.84 eV; photon energy at which absorption reaches 1 per μm, 6.08 eV; height of the onset of absorption above the band gap, 0.21 eV; absorption coefficient at 589 nm, 0.00 per μm; spread of the onset of absorption between polarisations, 0.52 eV; refractive index at 589 nm, 1.76; birefringence at 589 nm, 0.024; electronic permittivity by independent particles, 3.02; Abbe number, 58.7; long-wave birefringence by independent particles, 0.023; limiting solar efficiency of a film 500 nm thick, 0.0%."]}], "notes_on_the_results": {"notes": ["Every transition is moved up by 1.30 eV, which makes the least direct gap 5.95 eV, as in HSE06. The band gap in HSE06 is 5.87 eV, and without phonons nothing is absorbed between the two.", "The transition across r²SCAN's least direct gap, at Γ, is weak: its Kane energy 2|p|²/m is 0.86 eV, as a mean over polarisations (1.3 across c and 0.00 along c). That is summed over the 2 transitions within about 0.03 eV of the lowest. The first transition at that point whose mean Kane energy is 1 eV or more lies 0.59 eV higher.", "Some polarisation reaches 1 per μm at 5.99 eV, and at 6.52 eV all of them do, a spread of 0.52 eV. By axis, it is first reached at 5.99 eV across c and 6.52 eV along c.", "Up to 13 eV, the mean ε₂, smoothed by 0.1 eV, has peaks of 2.4 at 9.2 eV, 4.5 at 10.5 eV and 5.4 at 12.1 eV.", "The onsets share the error of HSE06's gap. In our tests on crystals other than halides to which it gave 4 to 6 eV, HSE06 missed 14 measured band gaps by 0.4 eV on average, nearly always too narrow, and 28 edges of absorption by as much, either way.", "The remaining notes are on the crystal's structure and ground state.", "The crystal lies 9 meV per atom above another structure of this formula, a measured one (COD 9014342) in space group P2_1/c."]}, "run_times": {"this_property": ["Our DFT code, HSE06 single point with band energies (12 atoms, 32 k-points, bands at 3 k-points): 10 s on 16 vCPUs (AMD EPYC).", "Our DFT code, r²SCAN single point with independent-particle optics (12 atoms, 128 k-points, 97 bands, k·p interpolation between the k-points): 37 s on 4 vCPUs (AMD EPYC).", "Our DFT code, r²SCAN single point with independent-particle optics (12 atoms, 128 k-points, 1 k-point for the optics, 34 empty bands): 12 s on 4 vCPUs (AMD EPYC).", "Together these used 5.9 vCPU-minutes."]}}